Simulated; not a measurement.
{"formula": "TlGeBr2Cl", "space_group": "Cm", "property": "band gap", "method": {"name": "HSE06, without phonons or spin–orbit coupling, but for the values that name the coupling", "program": "dft", "known_error": "In our tests on 150 semiconductors to which it gave 1 to 4 eV, HSE06 missed the measured gap by 0.3 eV on average, and was up to about 1 eV too narrow in ionic ones."}, "notes": ["The change that spin–orbit coupling makes to the gap is from HSE06 made self-consistent with it.", "If this is a halide perovskite, its gap with the coupling is far too narrow: in our tests by 0.5 eV with germanium, and in static cubic cells by 1.1 to 2.1 with tin and 1.5 with lead.", "Coordinates of k are in the reciprocal axes of the conventional cell."], "caution": "The crystal's structure or ground state is in some doubt; see the notes after the results.", "structure": {"cell": {"a": 8.033, "b": 7.645, "c": 5.286, "beta": 95.76}, "sites": [["Tl", "2a", 0, 0, 0], ["Ge", "2a", 0.4409, 0, 0.5374], ["Br", "4b", 0.1598, 0.253, 0.571], ["Cl", "2a", 0.4026, 0, 0.0921]], "relaxed_in": "r²SCAN+rVV10", "starting_structure": "a calculated one, made by putting other elements into a structure from the Materials Project or the Crystallography Open Database and relaxing it with the learned potential PET-OMat"}, "values": {"band_gap_eV": 1.37, "gap_type": "direct", "valence_top_at": "zone-boundary point k = (1, 0, −0.5)", "conduction_bottom_at": "zone-boundary point k = (1, 0, −0.5)", "least_direct_gap_eV": 1.37, "band_gap_with_spin_orbit_eV": 1.32, "least_direct_gap_with_spin_orbit_eV": 1.32}, "ground_state": {"method": "r²SCAN+rVV10", "program": "dft", "energy_above_hull_meV_per_atom": 46, "band_gap_eV": 1.03, "band_gap_with_spin_orbit_eV": 0.99, "magnetic_order": "none"}, "notes_on_the_results": {"notes": ["The remaining notes are on the crystal's structure and ground state.", "The crystal's relaxation moved far from the starting structure."]}, "run_times": {"this_property": ["HSE06 single point with band energies, 2 runs (5 atoms, bands at 1 k-point): 8 s (30 k-points) and 9 s (108 k-points) on 16 vCPUs.", "HSE06+SOC single point with band energies (5 atoms, 30 k-points, bands at 1 k-point): 19 s on 16 vCPUs (AMD EPYC).", "Together these used 9.6 vCPU-minutes."]}}